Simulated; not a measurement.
{"formula": "Mg2Ga2Se4S", "space_group": "P-3m1", "property": "phonon spectrum", "method": {"name": "harmonic phonons by finite displacements in r²SCAN+rVV10", "program": "The DFT code for the forces and phonopy 4.13 for the interpolation, with our own scripts for the force constants and sums", "known_error": "In our tests of r²SCAN on insulators without moments, the highest optical frequency at Γ, without any longitudinal shift, was typically 1.3% from the measured one (91 crystals) and the entropy at 298 K 1.2% (62), with nine in ten within about 6 and 4%, but one soft polar mode was 30% too low."}, "notes": ["The force constants are from frozen waves at 4 distinct wavevectors, on a superlattice that is at least 7 Å across.", "The LO–TO splitting is from Born charges and ε∞ found by perturbation theory with r²SCAN.", "The optical frequencies at Γ are without the shift of the longitudinal modes.", "The sums over the modes are given whether or not the crystal survives to each temperature, and leave out anharmonicity and thermal expansion.", "An instability between the calculated wavevectors could be missed, as could a weak one to a uniform strain.", "The Debye temperature is that of a Debye spectrum with the same mean frequency, and can lie far from the usual one, which rests on the sound waves.", "The dispersion's lines are in the reciprocal axes of the conventional cell, and run from Γ up to the wave that doubles the primitive cell. A point with * is interpolated, which is least sure for the lowest branches, and can make a real mode imaginary. At ζ = 0 the longitudinal modes have their shift for that direction. On a superlattice under 10 Å across, a low mode with * can be off by half or more, as one was in our test of HfVGe.", "The remaining notes are on the crystal's structure and ground state.", "The gap in r²SCAN+rVV10 is typically 20 to 30% too narrow, by our tests."], "caution": "Some of these results are doubtful; see the notes after them.", "values": {"has_imaginary_modes": false, "highest_frequency_cm-1": 354, "optical_frequencies_at_gamma_cm-1": [33, 33, 44, 44, 65, 65, 68, 130, 130, 157, 192, 200, 200, 200, 200, 226, 234, 234, 237, 237, 300, 317, 333, 347], "highest_longitudinal_frequency_at_gamma_cm-1": 354, "frequencies_at_zone_boundary_cm-1": {"A": [14, 14, 27, 27, 27, 46, 46, 60, 65, 65, 130, 130, 160, 190, 200, 200, 200, 200, 226, 234, 234, 237, 237, 317, 331, 347, 354], "L": [70, 74, 77, 81, 83, 88, 104, 110, 128, 129, 167, 190, 194, 196, 199, 209, 220, 223, 228, 229, 241, 242, 250, 267, 295, 298, 321], "M": [70, 73, 74, 81, 83, 90, 106, 108, 126, 130, 167, 189, 194, 196, 200, 210, 221, 222, 225, 231, 241, 242, 250, 267, 294, 299, 321]}, "dispersion_cm-1": {"(ζ, 0, 0)": {"ζ = 0": [0, 0, 0, 33, 33, 44, 45, 65, 65, 68, 129, 134, 157, 192, 200, 200, 200, 209, 225, 234, 237, 237, 300, 304, 317, 333, 347], "ζ = 1/4*": [49, 52, 56, 61, 69, 72, 83, 99, 112, 122, 149, 168, 172, 196, 198, 206, 211, 224, 232, 235, 245, 247, 269, 273, 300, 310, 331], "ζ = 1/2": [70, 73, 74, 81, 83, 90, 106, 108, 126, 130, 167, 189, 194, 196, 200, 210, 221, 222, 225, 231, 241, 242, 250, 267, 294, 299, 321]}, "(ζ, ζ, 0)": {"ζ = 0": [0, 0, 0, 33, 33, 44, 45, 65, 65, 68, 129, 134, 157, 192, 200, 200, 200, 209, 225, 234, 237, 237, 300, 304, 317, 333, 347], "ζ = 1/3*": [72, 72, 85, 85, 101, 114, 114, 118, 137, 139, 186, 186, 201, 208, 208, 210, 211, 211, 218, 226, 226, 256, 266, 266, 288, 292, 292], "ζ = 1/2": [70, 73, 74, 81, 83, 90, 106, 108, 126, 130, 167, 189, 194, 196, 200, 210, 221, 222, 225, 231, 241, 242, 250, 267, 294, 299, 321]}, "(0, 0, ζ)": {"ζ = 0": [0, 0, 0, 33, 33, 44, 44, 65, 65, 68, 129, 129, 157, 192, 200, 200, 200, 200, 226, 234, 234, 237, 237, 317, 331, 347, 354], "ζ = 1/4*": [9, 9, 18, 30, 30, 45, 45, 65, 65, 65, 129, 129, 158, 191, 200, 200, 200, 200, 226, 234, 234, 237, 237, 317, 331, 347, 354], "ζ = 1/2": [14, 14, 27, 27, 27, 46, 46, 60, 65, 65, 130, 130, 160, 190, 200, 200, 200, 200, 226, 234, 234, 237, 237, 317, 331, 347, 354]}}, "density_of_states": {"bin_width_cm-1": 20, "percent_of_modes": [0, 1, 4, 11, 9, 7, 5, 2, 4, 11, 9, 12, 8, 4, 6, 4, 2, 0]}, "mean_frequency_cm-1": 179, "mean_frequency_by_element_cm-1": {"Mg": 227, "Ga": 177, "Se": 150, "S": 203}, "debye_temperature_of_the_mean_frequency_K": 343, "widest_gap_cm-1": 0, "zero_point_energy_meV_per_atom": 33.3, "vibrational_free_energy_meV_per_atom": {"50 K": 33, "100 K": 29, "200 K": 10, "298 K": -19, "600 K": -151, "1000 K": -385}, "vibrational_entropy_J_per_K_mol_atoms": {"50 K": 3.7, "100 K": 11.1, "200 K": 23.9, "298 K": 32.8, "600 K": 49.6, "1000 K": 62.2}, "isochoric_heat_capacity_J_per_K_mol_atoms": {"50 K": 6.9, "100 K": 14.9, "200 K": 21.4, "298 K": 23.2, "600 K": 24.5, "1000 K": 24.8}, "isochoric_specific_heat_at_298_K_J_per_g_K": 0.39, "mean_on_site_force_constant_N_per_m": {"Mg": 81, "Ga": 160, "Se": 130, "S": 82}, "rms_displacement_along_one_axis_at_298_K_Å": {"Mg": 0.118, "Ga": 0.105, "Se": 0.105, "S": 0.099}, "rms_displacement_along_one_axis_at_0_K_Å": {"Mg": 0.061, "Ga": 0.044, "Se": 0.044, "S": 0.054}, "rms_displacement_by_axis_at_298_K_Å": {"Mg": {"c": 0.117, "perpendicular to c": 0.118}, "Ga": {"c": 0.109, "perpendicular to c": 0.103}, "Se": {"c": 0.105, "perpendicular to c": 0.105}, "S": {"c": 0.096, "perpendicular to c": 0.1}}}, "structure": {"cell": {"a": 3.838, "c": 15.874}, "sites": [["Mg", "2d", "1/3", "2/3", 0.0936], ["Ga", "2d", "1/3", "2/3", 0.6725], ["Se", "2d", "1/3", "2/3", 0.3966], ["Se", "2d", "1/3", "2/3", 0.8175], ["S", "1a", 0, 0, 0]], "relaxed_in": "r²SCAN+rVV10", "starting_structure": "a calculated one, made by putting other elements into a structure from the Materials Project or the Crystallography Open Database and relaxing it with the learned potential PET-OMat"}, "ground_state": {"method": "r²SCAN+rVV10", "program": "dft", "energy_above_hull_meV_per_atom": 21, "magnetic_order": "none"}, "notes_on_the_results": {"notes": ["The zone's boundary is listed only where a wave doubles the cell. The softest mode there has 60% of its kinetic energy on Se, 22% on Ga and 11% on Mg, and moves the atoms mostly perpendicular to c.", "The spectrum has no gap wider than 6 cm⁻¹.", "The displacements are rough, since they rest on long waves that slide layers, chains or molecules past one another."]}, "run_times": {"this_property": ["r²SCAN+rVV10 single point (9 atoms, 128 k-points): 12 s on 4 vCPUs (AMD EPYC).", "r²SCAN+rVV10 single point, 35 runs: from 8 s (9 atoms, 128 k-points) to 20 s (18 atoms, 64 k-points) on 16 vCPUs (AMD EPYC), summing to 8.3 min.", "r²SCAN DFPT permittivity and Born charges with their ground state (9 atoms, 144 k-points, 432-point k-mesh for the density and further k-points of its own for the field's response): 52 s on 16 vCPUs (AMD EPYC).", "phonopy, phonon spectrum and thermal properties from given force constants (9 atoms): 2 s on 4 vCPUs (AMD EPYC).", "phonopy, phonon density of states from given force constants (9 atoms): 2 s on 4 vCPUs (AMD EPYC).", "phonopy, phonon dispersion from given force constants (9 atoms): 1 s on 4 vCPUs (AMD EPYC).", "Together these used 2.5 vCPU-hours."]}}